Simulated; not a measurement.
{"formula": "Ca3In2As4", "space_group": "C2/c", "property": "Bader charges", "method": {"name": "r²SCAN+rVV10, with Bader's analysis of the density", "program": "our DFT code", "known_error": "In our tests on over 100 crystals, our DFT code's and VASP's mean charges of an element differed by 0.01 e in the median, and by about 0.3 e at most, in perchlorates, where our DFT code's match a calculation with all the electrons."}, "notes": ["A Bader charge is not an oxidation state: in a salt it's usually smaller, and in an alloy it also counts how the atoms share the space.", "Our own script averages the atoms' charges, and gives any maximum of the density on a bond between two like atoms of a non-metal or metalloid to those atoms.", "The remaining notes are on the crystal's structure and ground state.", "The gap in r²SCAN+rVV10 is typically 20 to 30% too narrow, by our tests."], "caution": "The crystal's structure or ground state is in some doubt; see the notes after the results.", "structure": {"cell": {"a": 13.192, "b": 10.346, "c": 6.996, "beta": 91.88}, "sites": [["Ca", "4e", 0, 0.0971, 0.25], ["Ca", "8f", 0.1231, 0.3771, 0.0083], ["In", "8f", 0.1983, 0.1246, 0.5962], ["As", "8f", 0.1041, 0.3359, 0.4596], ["As", "8f", 0.1459, 0.0994, 0.9501]], "relaxed_in": "r²SCAN+rVV10", "starting_structure": "a guess, made by putting other elements into another crystal's structure, and relaxing or resizing it with learned potentials"}, "values": {"mean_charges_e": {"Ca": 1.45, "In": 0.72, "As": -1.45}, "mean_basin_volumes_Å3": {"Ca": 15.1, "In": 21.7, "As": 37.5}}, "ground_state": {"method": "r²SCAN+rVV10", "program": "our DFT code", "energy_above_hull_meV_per_atom": 55, "magnetic_order": "none"}, "notes_on_the_results": {"notes": ["The remaining notes are on the crystal's structure and ground state.", "The crystal lies 55 meV per atom above another structure of this formula, one from the Materials Project in space group Pnnm."]}, "run_times": {"this_property": ["Our DFT code, r²SCAN+rVV10 single point with Bader charges (18 atoms, 90 k-points): 23 s on 16 vCPUs (AMD EPYC)."]}}